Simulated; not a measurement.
{"formula": "GaPSeS3", "space_group": "P1", "property": "point defect", "of": {"defect": "Ga vacancy"}, "method": {"name": "HSE06 supercell at one k-point, with the atoms held where r²SCAN left them after a search in PBEsol, and corrected for its size", "program": "VASP 6.6.1, with our DFT code for the band gap and the permittivities, and pydefect 0.10.1 for the correction"}, "notes": ["Charges from +3 to −3 were calculated, in a supercell of 48 atoms whose images lie 11.2 Å apart. There, at one mean-value k-point, away from Γ, VASP relaxed 51 defect structures with PBEsol, and then, with r²SCAN, the best at each charge that the defect held. A relaxation stops, often at its first step in the second functional, once it is predicted to gain under 4 meV more in the first or 8 meV in the second, and that gain is counted. One that runs out of steps may have up to 50 meV left. The size correction (after Kumagai and Oba) uses a static permittivity of 7.6 to 9.2 by axis.", "Only the nearest neighbours are listed, so longer bonds may be left out.", "The remaining notes are on the crystal's structure and ground state.", "The gap in r²SCAN is typically 20 to 30% too narrow, by our tests."], "caution": "Some of these results are doubtful; see the notes after them.", "structure": {"cell": {"a": 5.611, "b": 5.718, "c": 5.937, "alpha": 117.49, "beta": 118.06, "gamma": 90.1}, "sites": [["Ga", "1a", 0, 0, 0], ["P", "1a", 0.2567, 0.7616, 0.5057], ["Se", "1a", 0.8854, 0.4092, 0.2509], ["S", "1a", 0.1543, 0.0935, 0.7446], ["S", "1a", 0.3552, 0.8577, 0.2605], ["S", "1a", 0.5937, 0.6569, 0.7444]], "relaxed_in": "r²SCAN", "starting_structure": "a calculated one from the Open Quantum Materials Database"}, "values": {"host_band_gap_eV": 3.14, "stable_charges": [3, 1, -1, -3], "further_charges_may_be_stable": true, "transition_levels": [{"charges": "+3/+1", "above_valence_band_eV": 0.3, "below_conduction_band_eV": 2.84}, {"charges": "+1/-1", "above_valence_band_eV": 1.03, "below_conduction_band_eV": 2.11}, {"charges": "-1/-3", "above_valence_band_eV": 2.19, "below_conduction_band_eV": 0.95}]}, "ground_state": {"method": "r²SCAN", "program": "our DFT code", "energy_above_hull_meV_per_atom": 3, "magnetic_order": "none"}, "notes_on_the_results": {"notes": ["VASP then ran HSE06 on seven of the defect's structures and on the perfect cell, with the atoms held. Those are the states that were stable in r²SCAN or might become so, and the hybrid hasn't tested any other charge. The valence-band top is the perfect cell's highest level, moved by r²SCAN's step from its k-point to the true top, and the gap of 3.1 eV is HSE06's by our DFT code.", "A hybrid can put a charge's structures and spins in another order than r²SCAN does, and tends to favour bonds between anions. So any other one that r²SCAN had relaxed was to be repeated too, if by r²SCAN's differences of energy it would come within 0.2 eV of being stable in HSE06, or within 0.8 eV where it has more such bonds than r²SCAN's choice. That added seven runs, at a charge of +1, 0 and −1. For the charge of 0, another structure lies 0.05 eV below the first one that HSE06 ran, and takes its place. r²SCAN had put it about as low as its own choice. For the charge of −1, a state with one more such bond lies 0.05 eV below the first one that HSE06 ran, and takes its place. r²SCAN had put it about as low as its own choice.", "As the Fermi level rises through the gap, the defect's charge goes from +3 to +1, then −1, then −3. (+3/+1) lies 0.30 eV above the valence-band top and 2.84 eV below the conduction-band bottom. It takes more than one electron at once, but there the charge +2 lies 0.09 eV higher, so near that a negative U isn't shown. (+1/−1) lies 1.03 eV above the valence-band top and 2.11 eV below the conduction-band bottom. It takes more than one electron at once (negative U), and there the charge 0 lies 0.12 eV higher. (−1/−3) lies 2.19 eV above the valence-band top and 0.95 eV below the conduction-band bottom. It takes more than one electron at once, but there the charge −2 lies 0.07 eV higher, so near that a negative U isn't shown.", "Counting from the valence-band top, the study from r²SCAN's energies, in the same gap, has (+3/+1) at 0.27 eV; (+1/−1) at 1.00 eV; (−1/−2) at 2.02 eV; (−2/−3) at 2.10 eV.", "At a charge of −3, its 3 nearest S (at first 2.31 Å away) move about 0.05 Å inwards, and its nearest Se (at first 2.41 Å away) moves about 0.15 Å inwards. At a charge of −1, one Se atom nearby moves 1.9 Å towards the site, and then has 2 S at 2.23 Å. At a charge of +1, one Se atom nearby moves 2.0 Å towards the site, and then has 2 S at 2.18 to 2.29 Å. At a charge of +3, one S atom nearby moves 2.3 Å, into the empty site, and then has 1 S at 2.04 Å and 1 Se at 2.23 Å, and 5 atoms have between them formed 1 S–S bond of 2.04 Å and 2 S–Se bonds of 2.23 Å.", "At a charge of −1 or above, the vacancy's holes can bond the anions around it in many ways. So further starting structures brought those anions together, or moved one towards the empty site. The most promising new structures, if any, were also relaxed in r²SCAN, and count where it finds them clearly lower. A still lower one isn't ruled out. That near the valence-band top, and at so high a charge, (+3/+1) may not lie in the gap at all, given the error of the correction for the cell's size.", "HSE06 often makes so wide a gap too narrow, by a few tenths of an eV or, in the widest, by over 2 eV, so levels may lie further from one edge or both than is given, and one just inside the true gap may be missed."], "on_the_method": {"known_error": "This sort of defect wasn't checked systematically, but donors' levels deeper than 0.1 eV were 0.3 eV from measured ones on average, and anion vacancies' 0.5 eV."}}, "run_times": {"this_property": ["Our DFT code, r²SCAN single point (6 atoms, 4×4×4 k-mesh): 14 s on 4 vCPUs (Intel Xeon).", "Our DFT code, HSE06 single point with band energies (6 atoms, 4×4×4 k-mesh, bands at 2 k-points): 35 s on 16 vCPUs (AMD EPYC).", "Our DFT code, r²SCAN single point with band energies (6 atoms, 5×5×5 k-mesh, bands at 4 k-points): 23 s on 4 vCPUs (Intel Xeon).", "Our DFT code, r²SCAN DFPT Γ-point phonons, permittivity and Born charges with their ground state (6 atoms, 120 k-points, further k-points of its own for the field's response): 30 s on 16 vCPUs (AMD EPYC).", "pydefect, finite-size charge corrections, 70 runs: 2 to 4 s each on 4 vCPUs (AMD EPYC), summing to 3.0 min.", "Its runs, timed or not, include those on the perfect crystal, and the semilocal search for the defect's structures."]}}